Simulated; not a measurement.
{"formula": "Zn2SnF6", "space_group": "P-31m", "property": "phonon spectrum", "method": {"name": "harmonic phonons by finite displacements in r²SCAN", "program": "Our DFT code for the forces and phonopy 4.13 for the interpolation, with our own scripts for the force constants and sums", "known_error": "In our tests of r²SCAN, 11 of 136 crystals with a measured structure had an imaginary mode, and in 7 crystals whose lowest mode was at 20i to 73i cm⁻¹, VASP's lay within 9 cm⁻¹ of it."}, "notes": ["The force constants are from frozen waves at 8 distinct wavevectors, on a superlattice that is at least 14 Å across.", "The LO–TO splitting is from Born charges and ε∞ found by perturbation theory in our DFT code with r²SCAN.", "The optical frequencies at Γ are without the shift of the longitudinal modes.", "The zone's boundary is listed only where a wave doubles the cell.", "The dispersion's lines are in the reciprocal axes of the conventional cell, and run from Γ up to the wave that doubles the primitive cell. A point with * is interpolated, which is least sure for the lowest branches, and can make a real mode imaginary. At ζ = 0 the longitudinal modes have their shift for that direction.", "A negative frequency is an imaginary one.", "The values leave out spin–orbit coupling.", "The remaining notes are on the crystal's structure and ground state.", "The gap of a halide in r²SCAN is typically 25 to 35% too narrow, by our tests."], "caution": "Some of these results are doubtful; see the notes after them.", "values": {"has_imaginary_modes": true, "most_imaginary_frequency_cm-1": -32, "most_imaginary_at": "L", "highest_frequency_cm-1": 441, "optical_frequencies_at_gamma_cm-1": [74, 74, 82, 105, 117, 124, 124, 151, 151, 182, 182, 196, 224, 224, 245, 245, 277, 316, 316, 343, 384, 384, 405, 436], "highest_longitudinal_frequency_at_gamma_cm-1": 440, "frequencies_at_zone_boundary_cm-1": {"L": [-32, 56, 58, 72, 75, 79, 92, 122, 128, 137, 148, 151, 180, 198, 224, 239, 242, 251, 285, 318, 331, 332, 333, 349, 409, 420, 424], "M": [-15, 46, 67, 72, 79, 92, 96, 133, 143, 152, 168, 169, 182, 207, 207, 233, 244, 250, 305, 307, 311, 332, 333, 352, 421, 426, 430], "A": [74, 74, 75, 75, 88, 102, 102, 113, 133, 148, 179, 179, 206, 218, 218, 237, 237, 266, 266, 320, 320, 337, 337, 346, 402, 428, 439]}, "dispersion_cm-1": {"(ζ, 0, 0)": {"ζ = 0": [0, 0, 0, 74, 82, 105, 117, 124, 124, 130, 151, 151, 182, 196, 224, 224, 242, 245, 245, 277, 316, 343, 384, 384, 405, 436, 440], "ζ = 1/4*": [9, 46, 68, 84, 84, 88, 93, 113, 126, 144, 166, 176, 181, 185, 207, 236, 241, 247, 273, 284, 314, 339, 368, 373, 413, 429, 435], "ζ = 3/8*": [-22, 54, 68, 72, 85, 87, 99, 125, 134, 152, 162, 173, 191, 198, 201, 235, 240, 250, 293, 299, 311, 334, 349, 360, 418, 426, 432], "ζ = 1/2": [-15, 46, 67, 72, 79, 92, 96, 133, 143, 152, 168, 169, 182, 207, 207, 233, 244, 250, 305, 307, 311, 332, 333, 352, 421, 426, 430]}, "(ζ, ζ, 0)": {"ζ = 0": [0, 0, 0, 74, 82, 105, 117, 124, 124, 130, 151, 151, 182, 196, 224, 224, 242, 245, 245, 277, 316, 343, 384, 384, 405, 436, 440], "ζ = 1/3*": [60, 60, 65, 74, 74, 81, 95, 141, 141, 167, 167, 185, 185, 196, 226, 229, 265, 265, 269, 291, 291, 322, 353, 353, 423, 428, 428], "ζ = 1/2": [-15, 46, 67, 72, 79, 92, 96, 133, 143, 152, 168, 169, 182, 207, 207, 233, 244, 250, 305, 307, 311, 332, 333, 352, 421, 426, 430]}, "(0, 0, ζ)": {"ζ = 0": [0, 0, 0, 74, 74, 85, 105, 124, 124, 151, 151, 182, 182, 192, 196, 224, 224, 245, 245, 316, 316, 343, 384, 384, 405, 436, 439], "ζ = 1/4*": [34, 34, 55, 92, 92, 107, 108, 113, 113, 167, 170, 170, 200, 200, 208, 226, 226, 246, 246, 318, 318, 344, 366, 366, 404, 430, 440], "ζ = 1/2": [74, 74, 75, 75, 88, 102, 102, 113, 133, 148, 179, 179, 206, 218, 218, 237, 237, 266, 266, 320, 320, 337, 337, 346, 402, 428, 439]}}, "density_of_states": {"bin_width_cm-1": 25, "percent_of_modes": [1, 3, 8, 11, 6, 6, 7, 6, 6, 9, 4, 3, 6, 7, 4, 1, 6, 5], "percent_imaginary": 0.3}, "mean_frequency_cm-1": null, "zero_point_energy_meV_per_atom": null, "vibrational_entropy_J_per_K_mol_atoms": null, "isochoric_heat_capacity_J_per_K_mol_atoms": null}, "structure": {"cell": {"a": 5.332, "c": 5.109}, "sites": [["Zn", "2c", "1/3", "2/3", 0], ["Sn", "1b", 0, 0, 0.5], ["F", "6k", 0.3628, 0, 0.2165]], "relaxed_in": "r²SCAN", "starting_structure": "a calculated one from the Alexandria database"}, "ground_state": {"method": "r²SCAN", "program": "our DFT code", "energy_above_hull_meV_per_atom": 48, "magnetic_order": "none"}, "notes_on_the_results": {"notes": ["There are imaginary modes at 2 of the 8 wavevectors that were calculated. The lowest calculated mode is 32i cm⁻¹ at L. It has 46% of its kinetic energy on F, 40% on Zn and 14% on Sn. F moves furthest. So the crystal would distort at 0 K, unless zero-point motion prevents it. Heat can make such a structure stable, which harmonic phonons can't show.", "The sums over the modes don't count as values, since they need every mode to be real. With every imaginary mode, which is 0.3% of all, taken as a real one of the same size, the sums over the zone give a mean frequency of 213 cm⁻¹, a zero-point energy of 39.6 meV per atom, and at 298 K an entropy of 30.8 and a heat capacity of 22.4 J/(K·mol of atoms)."]}, "run_times": {"this_property": ["Our DFT code, r²SCAN single point, 29 runs: from 7 s (9 atoms, 96 k-points) to 20 s (18 atoms, 48 k-points) on 4 vCPUs (AMD EPYC), summing to 7.6 min.", "Our DFT code, r²SCAN single point, 25 runs: from 10 s (27 atoms, 32 k-points) to 24 s (54 atoms, 16 k-points) on 16 vCPUs (AMD EPYC), summing to 7.3 min.", "Our DFT code, r²SCAN DFPT permittivity and Born charges with their ground state (9 atoms, 81 k-points, further k-points of its own for the field's response): 23 s on 4 vCPUs (AMD EPYC).", "phonopy, phonon spectrum and thermal properties from given force constants (9 atoms): 2 s on 4 vCPUs (Intel Xeon).", "phonopy, phonon density of states from given force constants (9 atoms): 2 s on 4 vCPUs (Intel Xeon).", "phonopy, phonon dispersion from given force constants (9 atoms): 1 s on 4 vCPUs (Intel Xeon).", "Together these used 2.5 vCPU-hours."]}}